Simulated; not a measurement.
{"step": "SiCl4* → SiCl3* + Cl*", "covered_by": "PF3*, 3 in the cell, or 2.6 a nm²", "face": "NiSi(111)", "about": "Part of a network of reactions for the thermal atomic layer deposition of NiSi on itself. The slab was cut from the crystal at rev-vdW-DF2's lattice (a = 5.156, b = 3.364, c = 5.600 Å), and is 8.2 Å thick, with its lowest 57% of atoms held and Ni and Si outermost. In rev-vdW-DF2 it had the lowest surface energy, by only 1 to 3%, of 39 endings of 9 low-index faces that aren't polar, each in its smallest cell, at chemical potentials midway between those of the film's equilibria with its two neighbouring solids. In rev-vdW-DF2's tests of this slab with Cl, CO and an adatom, a finer k-mesh than the energies' moved an energy of adsorption by up to 0.01 eV (0.8%), a wider cell (where the site was the same) by 0.009 eV (0.7%), and more held layers by 0.03 eV (2.3%), where the percentages are of those energies' mean size.", "method": "Plane-wave PAW DFT in our DFT code. rev-vdW-DF2 made the structures and vibrations, from starts that learned potentials proposed, and r²SCAN+rVV10, optB88-vdW and RPBE are single points on those structures. optB88-vdW is close kin to rev-vdW-DF2, so their agreement shows little. RPBE has no dispersion, so it binds large fragments too weakly, to the slab and to each other. A star marks what is adsorbed. Energies are electronic, with no zero-point energy unless they say so. PET-MAD ran with D3 dispersion. The slab is Ni42Si48, with its lowest 51 atoms held, in a cell of 1.16 nm² by 27.5 Å, with a dipole correction. Its k-mesh is 2×2 shifted for structures and 3×3 shifted for energies, which are extrapolated from a Gaussian smearing of 0.2 eV. Each energy had a search for lower electronic states. rev-vdW-DF2's also tested for a magnet, and the other methods have spin only where it found one. In a bond or a structure the slab's atoms are marked (s) and the layer's (l), and z is from the slab's highest atom under the layer alone. Atoms count as bonded within 1.22 times the sum of their covalent radii plus 0.1 Å, and hollows of different stacking aren't told apart. Wavenumbers are with the slab held still, so by the reduced mass the stretch of a bond to one of its atoms is too low, by up to about half where that atom is much the lighter. The layer is held still too, so the stretch of a heavy atom's bond to one of its light atoms can be several times too low. The layer's copies are spectators, and whatever the equation names is added to them. Every structure has that same count, which stay whole on the slab but are arranged anew, and its energy is taken against the layer alone, as its own search arranged it, which needn't be the lowest way. What is added can squeeze the spectators into the rest of a small cell, which can cost more than on a wide face at this coverage. Only a metal atom that is added, bare or in a complex, may bond to spectators, and not if one of its ligands is their like. Any other bond to one counts as another species, and so as another step. Whether such a layer would form, or last at a process's temperature, isn't tested here. Each reactant and product is at its lowest found, in a cell of its own with the whole layer. But SiCl4* was sought by landing the free molecule, so a lower form may lie behind a barrier. A path may pass through such a form, and the values still count from the given one.", "the_layer_alone_in_rev-vdW-DF2": {"copies_by_their_bonds": {"P to 1 Ni": 3}}, "search": "The learned potential PET-MAD began 18 scans and 40 guesses with the bonds half made, tried tops in 80 further arrangements of the spectators, and refined the lowest. DFT tried 2 of its lowest paths, and a lower one may exist. Moves between sites, of the spectators too, are taken to be faster than the step.", "known_errors": ["Against 15 barriers of small molecules on Ru, Rh, Ir and NiAl, derived from measurements (three are those of functionals that match molecular beams, one of them RPBE), the mean absolute error was 0.41 eV (46% of the mean size) in rev-vdW-DF2, 0.50 (55%) in r²SCAN+rVV10, 0.35 (39%) in optB88-vdW and 0.16 (18%) in RPBE. On average rev-vdW-DF2 put the 7 from the gas 0.56 eV (77%) too low, the 5 splittings on the surface 0.29 eV (31%) too low and the 3 recombinations 0.28 eV (22%) too high. In rev-vdW-DF2, 29 differences between them of over 0.2 eV (0.87 on average) were 58% off, and 86% had the right sign. So rev-vdW-DF2 missed our pass mark (0.2 eV and 25%, with differences under 50% off and 85% right in sign). RPBE met it. Trends between faces are barely tested. No measured case had a halogen, a precursor or a large ligand, or was on Mo or a silicide.", "That check is of clean faces. Among spectators only two values were checked, water's binding among O on Ru and CO's barrier to burning among O on Rh (with 0.44 of a layer, against the measured 0.5), and the mean absolute error was 0.18 eV (20% of the mean size) in rev-vdW-DF2, 0.33 (37%) in r²SCAN+rVV10, 0.18 (21%) in optB88-vdW and 0.27 (30%) in RPBE. These are too few for a pass.", "A lower arrangement may exist. A fragment that is no step's reactant has seldom had such a start.", "Of 161 random states and tops on covered faces, a search twice as long from another seed found one lower by over 0.1 eV for 29 (18%), by 1.12 eV at most, and only a higher one for 25. It found one for 1 of the 2 that had none.", "In 14 random cases with no spin in the narrower cells, VASP's r²SCAN+rVV10 gave the saddles' heights over their two ends within 0.008 eV of this program's on average (1.0% of their mean size), and 0.04 eV at worst."], "outcome": "The top is a saddle that was converged on DFT's forces, with a negative curvature along its mode. DFT relaxations from its two sides gave the structures before and after it. Those could stop at 0.05 eV/Å, so either may be a shelf and no true minimum.", "top_above_the_reactants_eV": {"covered": {"rev-vdW-DF2": 0.7, "r²SCAN+rVV10": 0.75, "optB88-vdW": 0.69, "RPBE": 1.53, "range": "0.84 eV, 92% of their mean size (0.06 eV without RPBE)"}, "clean": {"rev-vdW-DF2": 0.52, "r²SCAN+rVV10": 0.6, "optB88-vdW": 0.55, "RPBE": 0.81}}, "top_above_the_free_molecule_eV": {"covered": {"rev-vdW-DF2": 0.31, "r²SCAN+rVV10": 0.32, "optB88-vdW": 0.14, "RPBE": 1.81, "range": "1.67 eV, 259% of their mean size (0.18 eV without RPBE)", "signs": "agree"}, "clean": {"rev-vdW-DF2": 0.11, "r²SCAN+rVV10": 0.17, "optB88-vdW": 0.03, "RPBE": 1.05}}, "rise_of_the_top_from_the_clean_face_eV": {"rev-vdW-DF2": 0.2, "r²SCAN+rVV10": 0.15, "optB88-vdW": 0.11, "RPBE": 0.76, "range": "0.65 eV, 213% of their mean size (0.09 eV without RPBE)", "signs": "agree"}, "rates": {"about": "By transition-state theory, at kT/h over the highest in free energy of the top and the two sides, with no tunnelling, diffusion or count of equivalent paths. Where two fragments meet, a constant is per site, and is to be multiplied by both coverages. The adsorbate's atoms vibrate harmonically on a rigid slab, with imaginary modes and those under 50 cm⁻¹ raised to that, which understates the entropy of what is loosely bound. They leave out the layer's own vibrations and the entropy of its arrangements. The products apart have no energy here, so no rise to them is counted.", "°C": [200, 300, 400], "forward": {"rev-vdW-DF2_zero_point_change_to_the_top_eV": -0.02, "rev-vdW-DF2_prefactor_over_the_top_at_300_°C_per_s": "4.0e+11", "log10_rate_constant_per_s": {"rev-vdW-DF2": [4.3, 5.6, 6.5], "r²SCAN+rVV10": [3.7, 5.1, 6.1], "optB88-vdW": [4.4, 5.7, 6.6], "RPBE": [-4.5, -1.7, 0.3], "range": [8.9, 7.4, 6.3], "range_without_RPBE": [0.7, 0.6, 0.5]}}, "from_the_gas": {"about": "Of an ideal gas that is trapped at every collision, and then either leaves or takes this step, on 15 sites a nm². It assumes a free way to where the path begins, which may be a ready hole in the layer, so the real chance may be orders of magnitude lower.", "collisions_per_site_and_s_at_10_Pa": [6200.0, 5600.0, 5200.0], "log10_chance_per_collision_if_the_way_in_is_free": {"rev-vdW-DF2": [-7.9, -7.1, -6.5], "r²SCAN+rVV10": [-8.0, -7.2, -6.6], "optB88-vdW": [-6.1, -5.6, -5.3], "RPBE": [-23.8, -20.3, -17.7], "range": [17.7, 14.7, 12.4], "range_without_RPBE": [1.9, 1.6, 1.3]}}}, "in_rev-vdW-DF2": {"apart": {"SiCl4*": "it lies clear of the slab", "Cl*": "Cl to 1 Si"}, "along_the_path": {"before": {"eV_against_the_top_on_the_structures_mesh": -0.64, "parting_Si2–Cl4_Å": 2.05, "bonded": "it lies clear of the slab"}, "top": {"eV_against_the_top_on_the_structures_mesh": 0.0, "parting_Si2–Cl4_Å": 2.11, "bonded": "Si to 1 Si"}, "after": {"eV_against_the_top_on_the_structures_mesh": -1.65, "parting_Si2–Cl4_Å": 4.34, "bonded": "Si to 1 Si; Cl to 1 Si"}}, "at_the_top": {"bonds_to_the_slab_Å": {"Si2–Si(s)": [2.91]}, "own_bonds_Å": {"Cl1–Si2": 2.08, "Si2–Cl3": 2.09, "Si2–Cl4": 2.11, "Si2–Cl5": 2.08}, "bader_charge_e": -0.19, "bader_charges_e": {"Cl1": -0.71, "Si2": 2.62, "Cl3": -0.7, "Cl4": -0.7, "Cl5": -0.71}, "work_function_eV": {"the_layer_alone": 5.04, "with_it": 5.43}, "wavenumbers_cm-1": "102i 38 43 77 90 117 136 149 158 213 220 331 466 513 525", "to_the_nearest_spectators_Å": ["Si2–F(l) 3.10", "Cl3–F(l) 3.13", "Cl4–P(l) 3.56"], "structure_Å": "Cl1 0.00 0.00 2.47; Si2 0.59 -1.91 3.03; Cl3 2.67 -2.10 3.00; Cl4 -0.95 -3.30 2.67; Cl5 0.35 -1.81 5.10; Si(s) 1.02 -2.53 0.22; F(l) 1.48 -4.86 3.36; F(l) 4.35 0.54 2.86; P(l) -4.02 -1.59 2.08"}}, "notes": ["In RPBE the reactant lies above the free molecule at this structure, so barriers and rates from that state mean little there."], "run_times": ["a search for a fragment's layers with the learned potential PET-MAD (126 atoms): 3,081 s on 16 vCPUs (AMD EPYC).", "anneals by molecular dynamics, and relaxations with a learned potential, and not DFT (102 atoms): 28 s on one shared H100.", "relaxations with a learned potential, and not DFT (102 atoms): 2 s on one shared H100.", "rev-vdW-DF2 relaxation of a slab in our DFT code, 5 runs (102 atoms): 90 to 197 s each on 16 vCPUs (AMD EPYC).", "rev-vdW-DF2 single point on a slab in our DFT code, with a search for lower electronic states, 4 runs (102 to 107 atoms): 22 to 999 s each on 16 vCPUs (AMD EPYC, Intel Xeon).", "a search for a fragment's poses with the learned potential PET-MAD (95 atoms): 1,027 s on 16 vCPUs (AMD EPYC).", "a search for a step's saddles with the learned potential PET-MAD, 2 runs (95 to 107 atoms): 1,220 to 2,585 s each on 16 vCPUs (AMD EPYC).", "a search for a fragment's poses among spectators with the learned potential PET-MAD (107 atoms): 458 s on 16 vCPUs (Intel Xeon).", "rev-vdW-DF2 search for a saddle and its ends in our DFT code, with the learned potential PET-MAD choosing the steps (107 atoms): 1,024 s on 16 vCPUs (AMD EPYC).", "r²SCAN+rVV10 single point on a slab in our DFT code, with a search for lower electronic states, 2 runs (102 to 107 atoms): 179 to 429 s each on 16 vCPUs (AMD EPYC, Intel Xeon).", "optB88-vdW single point on a slab in our DFT code, with a search for lower electronic states, 2 runs (102 to 107 atoms): 72 to 190 s each on 16 vCPUs (AMD EPYC, Intel Xeon).", "RPBE single point on a slab in our DFT code, with a search for lower electronic states, 2 runs (102 to 107 atoms): 48 to 80 s each on 16 vCPUs (AMD EPYC, Intel Xeon).", "rev-vdW-DF2 force constants of an adsorbate by finite differences in our DFT code (107 atoms): 1,351 s on 16 vCPUs (Intel Xeon)."]}